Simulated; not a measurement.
{"material": "amorphous Fe₇₃P₁₉B₈", "nominal_atomic_percent": {"B": 8.0, "Fe": 73.0, "P": 19.0}, "how_its_cells_were_made": "The learned potential PET-OMat-S 1.0 cooled 4 melts of about 100 atoms (starting temperature 2300 to 2500 K) at 63 to 69 K/ps, with its pressure corrected to DFT's, to 45% of their starting temperature, and then to 300 K in a few ps. VASP, in r²SCAN at one k-point, with collinear spin from a ferromagnetic start, then relaxed each glass's atoms and volume at 0 K. So fast a quench leaves more disorder than a real glass has, and the composition may really crystallise or unmix.", "cell": "Number 2 of 3. One cell's values scatter about the glass's.", "atoms_in_the_cell": {"B": 8, "Fe": 75, "P": 20}, "structure": {"method": "A learned potential's quench, relaxed in r²SCAN by VASP.", "cubic_cell_side_angstrom": 10.513, "positions_angstrom": {"B": [[0.9, 6.52, 3.56], [0.21, 2.14, 6.48], [0.68, 10.47, 8.76], [3.36, 3.29, 4.95], [6.37, 1.75, 7.37], [10.45, 5.26, 6.73], [6.2, 3.86, 2.31], [7.94, 2.38, 7.93]], "Fe": [[4.9, 4.49, 8.44], [1.33, 6.38, 5.57], [9.53, 5.46, 8.72], [10.15, 2.33, 4.24], [6.79, 5.91, 1.38], [8.71, 7.39, 10.46], [9.43, 9.4, 8.41], [0.33, 9.17, 0.05], [4.55, 6.17, 0.12], [8.99, 6.49, 2.64], [8.74, 0.04, 10.5], [2.12, 1.35, 8.13], [3.29, 10.32, 6.47], [4.37, 2.56, 2.5], [9.73, 5.31, 4.66], [4.44, 2.45, 6.67], [5.66, 9.19, 6.95], [0.31, 1.29, 10.29], [7.11, 5.37, 9.31], [2.42, 6.38, 1.81], [9.77, 1.37, 8.16], [5.89, 0.76, 5.71], [7.69, 7.66, 8.07], [6.25, 7.31, 5.64], [4.32, 9.18, 4.54], [4.78, 9.17, 10.45], [8.27, 9.35, 6.09], [8.98, 3.16, 9.55], [2.77, 5.15, 4.07], [10.33, 8.26, 4.38], [2.04, 2.62, 3.33], [2.47, 2.43, 0.54], [10.04, 0.01, 2.48], [5.99, 2.81, 4.23], [8.53, 1.32, 6.13], [6.69, 7.7, 3.11], [0.75, 3.52, 8.13], [0.44, 0.02, 6.47], [7.47, 0.2, 8.07], [3.57, 7.12, 6.25], [8.3, 3.7, 2.64], [5.2, 7.33, 8.44], [0.01, 2.68, 1.71], [6.33, 2.55, 9.27], [1.01, 3.89, 5.41], [1.59, 8.86, 8.02], [10.03, 7.5, 6.75], [4.85, 0.59, 8.4], [3.89, 1.19, 4.43], [5.6, 0.14, 2.88], [2.61, 4.67, 9.93], [6.73, 3.62, 6.69], [6.92, 5.28, 4.01], [1.65, 10.39, 4.16], [0.42, 7.79, 2.03], [7.74, 1.01, 3.84], [9.17, 4.95, 0.75], [0.64, 6.23, 0.19], [1.34, 6.11, 8.02], [4.82, 5.3, 2.61], [6.62, 1.88, 1.52], [0.54, 4.75, 2.64], [2.63, 7.6, 9.94], [2.07, 1.85, 5.81], [4.95, 3.79, 0.46], [6.8, 9.2, 1.24], [4.82, 4.82, 5.48], [8.3, 5.75, 6.61], [3.35, 0.04, 2.24], [9.3, 3.55, 6.75], [2.46, 7.91, 3.76], [2.46, 10.38, 10.18], [2.84, 4.33, 6.93], [4.55, 7.95, 2.02], [4.53, 1.18, 0.38]], "P": [[7.26, 3.79, 0.45], [9.68, 10.45, 4.6], [8.73, 1.52, 1.83], [8.37, 7.19, 4.86], [8.97, 8.81, 1.74], [4.56, 6.83, 4.15], [2.93, 4.26, 1.8], [8.16, 3.44, 4.88], [1.38, 0.88, 1.84], [2.41, 8.67, 1.4], [3.77, 9.1, 8.4], [6.59, 9.47, 4.62], [0.51, 3.88, 10.41], [6.46, 7.52, 10.22], [3.44, 6.11, 8.39], [6.19, 5.78, 7.17], [3.83, 2.63, 9.11], [10.48, 7.55, 9.0], [1.71, 8.65, 5.79], [6.48, 0.3, 10.15]]}}, "density": {"method": "The volume that VASP's r²SCAN gave after the learned potential's quench.", "known_error": "Against 31 measured amorphous metals it was 3% high on average, and its root-mean-square error in a change was 9%.", "g_per_cm3": 6.99}}